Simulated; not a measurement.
{"formula": "CaAu2O4", "space_group": "I4_1/a", "property": "refractive index and optical absorption", "method": {"name": "r²SCAN by independent particles, moved to HSE06's gap, without excitons, local fields, phonons or spin–orbit coupling", "program": "dft", "known_error": "In our tests on 54 crystals with direct gaps over 1.2 eV, it missed the refractive index measured below the gap by 3% on average, while Abbe numbers were about a quarter too high, and absorption near the edge was often only half the measured."}, "notes": ["If p, d or f levels of Au form a band edge, spin–orbit coupling mixes them, which can brighten a weak or forbidden transition, though not one that parity forbids, and can shrink the spread between polarisations.", "If this gap lies between the filled and the empty d levels of Au, excitations within that shell can absorb light far below it.", "The onsets share the error of HSE06's gap. In our one test on a compound with trivalent Cu, Ag or Au, the mixed-valent AgO, HSE06's gap was a few tenths of an eV narrower than the measured one, though it often overstates other metals' gaps between d levels.", "The remaining notes are on the crystal's structure and ground state.", "The measured crystal that matches it was made under high pressure, and may be only metastable at normal pressure.", "In our tests on compounds of Rh, Ir, Pd, Pt or Au with oxygen or a halogen, the gap in r²SCAN was typically 30 to 50% narrower than HSE06's, which may itself be too wide.", "With spin–orbit coupling a gap in r²SCAN is usually too narrow, so it needn't be nearer the real one than the gap without."], "caution": "Some of these results are doubtful; see the notes after them.", "values": {"refractive_index_at_long_wavelengths": 2.38, "electronic_permittivity": 5.68, "refractive_index_at_589_nm": 2.49, "refractive_index_at_589_nm_by_polarisation": {"across c": 2.42, "along c": 2.63}, "birefringence_at_long_wavelengths": 0.183, "birefringence_at_589_nm": 0.208, "abbe_number": 18, "onset_of_direct_absorption_at_1_per_μm_eV": 3.71, "onset_above_band_gap_eV": 0.35, "onset_of_direct_absorption_at_10_per_μm_eV": 4.23, "direct_absorption_at_589_nm_per_μm": 0, "efficiency_of_an_ideal_solar_cell_0.5_μm_thick_by_direct_absorption_percent": 0.7}, "structure": {"origin_choice": 2, "cell": {"a": 6.012, "c": 10.069}, "sites": [["Ca", "4a", 0, 0.25, 0.125], ["Au", "8d", 0, 0, 0.5], ["O", "16f", 0.1564, 0.0445, 0.3256]], "relaxed_in": "r²SCAN", "starting_structure": "a measured one from the Crystallography Open Database"}, "ground_state": {"method": "r²SCAN", "program": "dft", "energy_above_hull_meV_per_atom": 0, "magnetic_order": "none"}, "notes_on_the_results": {"notes": ["Every transition is moved up by 1.30 eV, which makes the least direct gap 3.35 eV, as in HSE06. That is also its band gap.", "The transition across r²SCAN's least direct gap, at Γ, is forbidden or nearly so: its Kane energy 2|p|²/m is under 0.01 eV. The first transition at that point whose mean Kane energy is 1 eV or more lies 1.91 eV higher.", "Direct absorption that is under 1 per μm, but can still matter in a thick piece, begins at the least direct gap of 3.35 eV.", "Some polarisation reaches 1 per μm at 3.67 eV, and at 3.80 eV all of them do, a spread of 0.13 eV. By axis, it is first reached at 3.67 eV across c and 3.80 eV along c.", "Up to 10 eV, the mean ε₂, smoothed, has peaks of 13 at 5.1 eV and 7.0 at 8.0 eV.", "Spin–orbit coupling, which is left out, narrows the least direct gap by 0.17 eV, and may move the onsets by as much.", "In hindsight, the test on AgO probably shows no error of HSE06's."]}, "run_times": {"this_property": ["HSE06 single point with band energies (14 atoms, 4×4×4 k-mesh, bands at 1 k-point): 28 s on 16 vCPUs (AMD EPYC).", "r²SCAN single point with independent-particle optics, 2 runs (14 atoms, 5×5×5 k-mesh): 11 s (1 k-point for the optics, 31 empty bands) and 1.9 min (51 empty bands) on 4 vCPUs (AMD EPYC).", "Together these used 16 vCPU-minutes."]}}